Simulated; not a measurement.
{"formula": "SrSb", "space_group": "P-62m", "property": "dielectric response", "method": {"name": "r²SCAN perturbation theory for the field, and r²SCAN+rVV10 finite displacements for the vibrations, at 0 K", "program": "dft", "known_error": "In our tests against measurements, in r²SCAN, electronic permittivities were typically 5% off (81 crystals)."}, "notes": ["HSE06, or a U, can also open a gap in a crystal that is really a metal, and an insulator's response then doesn't apply to it."], "caution": "The crystal's structure or ground state is in some doubt; see the notes after the results.", "values": {"static_permittivity": null, "electronic_permittivity": null, "ionic_permittivity": null, "refractive_index": null, "principal_refractive_indices": null, "birefringence": null, "reflectance_below_the_gap": null, "electronic_polarisability_Å3_per_formula_unit": null, "static_permittivity_tensor": null, "electronic_permittivity_tensor": null, "born_charges_e": null, "infrared_active_frequencies_cm-1": null, "permittivity_that_each_adds": null, "other_optical_frequencies_cm-1": null, "highest_polar_longitudinal_frequency_cm-1": null}, "structure": {"cell": {"a": 8.823, "c": 6.603}, "sites": [["Sr", "3f", 0.3182, 0, 0], ["Sr", "3g", 0.6519, 0, 0.5], ["Sb", "2e", 0, 0, 0.2812], ["Sb", "4h", "1/3", "2/3", 0.2236]], "relaxed_in": "r²SCAN+rVV10", "starting_structure": "a calculated one, made by putting other elements into a structure from the Materials Project or the Crystallography Open Database and relaxing it with the learned potential PET-OMat"}, "ground_state": {"method": "r²SCAN+rVV10", "program": "dft", "energy_above_hull_meV_per_atom": 0, "magnetic_order": "none"}, "notes_on_the_results": {"notes": ["No permittivity is given. In r²SCAN+rVV10 the crystal has no gap, so it screens a steady field completely.", "The crystal has no gap in r²SCAN+rVV10, and a separate run found one of 0.31 eV in HSE06. Band gap in HSE06, with spin–orbit coupling: 0.11 eV, against 0.31 eV without it. With it the least direct gap is 1.21 eV.", "The remaining notes are on the crystal's structure and ground state.", "The ground state's bands, in r²SCAN+rVV10, touch or overlap only slightly, and that functional can close a real gap."]}}